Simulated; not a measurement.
{"formula": "TiVPt2", "space_group": "P4/mmm", "property": "plasma frequency and Fermi velocity", "method": {"name": "r²SCAN", "program": "The DFT code and BoltzTraP2 26.3.1", "known_error": "In our tests on 28 metals, its plasma frequencies missed the measured ones by 13% in the median and were mostly too high, most of all in the magnets Fe and FeSn, at 1.7 and 2.6 times the measured."}, "notes": ["BoltzTraP2 interpolated the bands from 175 irreducible k-points. The sums over the Fermi surface are at 300 K, without spin–orbit coupling. The plasma frequency is Drude's, unscreened. All electrons are taken to have one mean free path λ, which isn't calculated. Correlations that make electrons heavier are left out.", "These are the figures of the magnetic order that is given, and can change much with that order.", "The remaining notes are on the crystal's structure and ground state.", "r²SCAN can give a metal moments that are too large, or that the real one lacks, and can choose the wrong order."], "values": {"plasma_frequency_eV": 4.91, "rms_fermi_velocity_1e5_m_per_s": 4.76, "resistivity_times_mean_free_path_1e-16_ohm_m2": 10.6, "lowest_plasma_frequency_eV": 4.58, "highest_plasma_frequency_eV": 5.52, "resistivity_times_mean_free_path_along_best_axis_1e-16_ohm_m2": 9.42, "resistivity_times_mean_free_path_along_worst_axis_1e-16_ohm_m2": 11.4, "spin_polarisation_of_current_percent": 9}, "structure": {"cell": {"a": 2.757, "c": 7.763}, "sites": [["Ti", "1a", 0, 0, 0], ["V", "1b", 0, 0, 0.5], ["Pt", "2h", 0.5, 0.5, 0.2553]], "relaxed_in": "r²SCAN", "starting_structure": "a calculated one from the Alexandria database"}, "ground_state": {"method": "r²SCAN", "program": "dft", "energy_above_hull_meV_per_atom": 46, "magnetic_order": "ferrimagnetic"}, "notes_on_the_results": {"notes": ["The plasma frequency is 4.58 eV in the ab plane and 5.52 along c, with a root mean square of 4.91.", "The resistivity times λ is 11.4 × 10⁻¹⁶ Ω m² in the ab plane and 9.42 along c, with a harmonic mean of 10.6.", "The mean plasma frequency is 3.62 eV for the majority spin and 3.32 eV for the minority spin, which add in squares. In these sums the two spins have 0.31 and 0.29 states per eV and atom, with root-mean-square velocities of 4.86 and 4.66 × 10⁵ m/s. With one relaxation time, the current's spin polarisation is 9%, in favour of the majority spin."]}, "run_times": {"this_property": ["r²SCAN single point with band energies, 3 runs (8 atoms, 810 k-points, spin-polarised): from 93 s (bands at 72 k-points) to 3.0 min (bands at 175 k-points) on 4 vCPUs (Intel Xeon), summing to 7.3 min.", "BoltzTraP2, band interpolation and Boltzmann transport, 2 runs (8 atoms, 17 bands): 20 s (72 irreducible k-points) and 30 s (175 irreducible k-points) on 4 vCPUs (AMD EPYC).", "Together these used 33 vCPU-minutes."]}}